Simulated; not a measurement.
{"formula": "C13H17FO2", "space_group": "C2", "property": "electric field gradients and quadrupole couplings", "method": {"name": "r²SCAN+rVV10", "program": "dft", "known_error": "In our tests on 74 crystals, 83 quadrupole couplings of various elements lay typically 10% from the measured ones, and within 25% four times in five, though small ones can be far off."}, "notes": ["The gradients are for atoms at rest. Vzz is the tensor's principal value of largest size. A coupling is the size of eQVzz/h, for the isotope's tabulated quadrupole moment Q (Stone, IAEA, INDC(NDS)-0833, 2021). A site's number counts its element's sites in the structure's order.", "Our tests had no ²H. Where water or a CH₃, NH₃ or NH₄ group turns, a measured coupling is an average, and can be far smaller.", "The remaining notes are on the crystal's structure and ground state.", "In a crystal of molecules, the gap in r²SCAN+rVV10 was typically 35 to 45% narrower than by G₀W₀ in our tests."], "caution": "Some of these results are doubtful; see the notes after them.", "structure": {"cell": {"a": 16.561, "b": 5.742, "c": 12.509, "beta": 102.43}, "sites": [["C", "4c", 0.0381, 0, 0.3819], ["C", "4c", 0.0591, 0.9649, 0.1896], ["C", "4c", 0.096, 0.913, 0.3103], ["C", "4c", 0.1095, 0.6518, 0.3268], ["C", "4c", 0.1142, 0.3356, 0.9095], ["C", "4c", 0.1238, 0.369, 0.8029], ["C", "4c", 0.1396, 0.5108, 0.985], ["C", "4c", 0.158, 0.5747, 0.7729], ["C", "4c", 0.1754, 0.0503, 0.3414], ["C", "4c", 0.1692, 0.605, 0.6571], ["C", "4c", 0.1749, 0.7154, 0.9589], ["C", "4c", 0.184, 0.7462, 0.8517], ["C", "4c", 0.2411, 0.4545, 0.6404], ["H", "4c", 0.0006, 0.8712, 0.1633], ["H", "4c", 0.0225, 0.9167, 0.6417], ["H", "4c", 0.0292, 0.1886, 0.3744], ["H", "4c", 0.0476, 0.1511, 0.1766], ["H", "4c", 0.0499, 0.5621, 0.3063], ["H", "4c", 0.0637, 0.9608, 0.4679], ["H", "4c", 0.0878, 0.1774, 0.9342], ["H", "4c", 0.1008, 0.9088, 0.1379], ["H", "4c", 0.1043, 0.2329, 0.7426], ["H", "4c", 0.113, 0.5407, 0.6004], ["H", "4c", 0.1391, 0.6099, 0.4114], ["H", "4c", 0.1481, 0.5839, 0.2735], ["H", "4c", 0.1691, 0.2332, 0.3186], ["H", "4c", 0.1952, 0.8469, 0.021], ["H", "4c", 0.1985, 0.8579, 0.567], ["H", "4c", 0.2111, 0.905, 0.8287], ["H", "4c", 0.2323, 0.2679, 0.6478], ["O", "4c", 0.182, 0.842, 0.6371], ["O", "4c", 0.2247, 0.0202, 0.4516], ["F", "4c", 0.1301, 0.4785, 0.0885]], "relaxed_in": "r²SCAN+rVV10", "starting_structure": "a measured one from the Crystallography Open Database"}, "values": {"sites": {"C1": {"Vzz_1e21_V_per_m2": 0.56, "asymmetry": 0.56}, "C2": {"Vzz_1e21_V_per_m2": 0.57, "asymmetry": 0.24}, "C3": {"Vzz_1e21_V_per_m2": 0.31, "asymmetry": 0.58}, "C4": {"Vzz_1e21_V_per_m2": 0.5, "asymmetry": 0.34}, "C5": {"Vzz_1e21_V_per_m2": 2.3, "asymmetry": 0.19}, "C6": {"Vzz_1e21_V_per_m2": 2.82, "asymmetry": 0.04}, "C7": {"Vzz_1e21_V_per_m2": -4.42, "asymmetry": 0.85}, "C8": {"Vzz_1e21_V_per_m2": 2.43, "asymmetry": 0.41}, "C9": {"Vzz_1e21_V_per_m2": 4.2, "asymmetry": 0.23}, "C10": {"Vzz_1e21_V_per_m2": 2.96, "asymmetry": 0.1}, "C11": {"Vzz_1e21_V_per_m2": 2.24, "asymmetry": 0.21}, "C12": {"Vzz_1e21_V_per_m2": 3.02, "asymmetry": 0.14}, "C13": {"Vzz_1e21_V_per_m2": 3.9, "asymmetry": 0.19}, "H1": {"Vzz_1e21_V_per_m2": 2.76, "asymmetry": 0.03, "isotope": "2H", "quadrupole_coupling_size_MHz": 0.191, "highest_NQR_line_MHz": 0.145}, "H2": {"Vzz_1e21_V_per_m2": 2.75, "asymmetry": 0.02, "isotope": "2H", "quadrupole_coupling_size_MHz": 0.19, "highest_NQR_line_MHz": 0.143}, "H3": {"Vzz_1e21_V_per_m2": 2.8, "asymmetry": 0.03, "isotope": "2H", "quadrupole_coupling_size_MHz": 0.193, "highest_NQR_line_MHz": 0.146}, "H4": {"Vzz_1e21_V_per_m2": 2.78, "asymmetry": 0.03, "isotope": "2H", "quadrupole_coupling_size_MHz": 0.192, "highest_NQR_line_MHz": 0.145}, "H5": {"Vzz_1e21_V_per_m2": 2.79, "asymmetry": 0.03, "isotope": "2H", "quadrupole_coupling_size_MHz": 0.193, "highest_NQR_line_MHz": 0.146}, "H6": {"Vzz_1e21_V_per_m2": 2.77, "asymmetry": 0.03, "isotope": "2H", "quadrupole_coupling_size_MHz": 0.191, "highest_NQR_line_MHz": 0.145}, "H7": {"Vzz_1e21_V_per_m2": 2.91, "asymmetry": 0.06, "isotope": "2H", "quadrupole_coupling_size_MHz": 0.201, "highest_NQR_line_MHz": 0.154}, "H8": {"Vzz_1e21_V_per_m2": 2.83, "asymmetry": 0.03, "isotope": "2H", "quadrupole_coupling_size_MHz": 0.195, "highest_NQR_line_MHz": 0.148}, "H9": {"Vzz_1e21_V_per_m2": 2.82, "asymmetry": 0.07, "isotope": "2H", "quadrupole_coupling_size_MHz": 0.195, "highest_NQR_line_MHz": 0.149}, "H10": {"Vzz_1e21_V_per_m2": 2.53, "asymmetry": 0.06, "isotope": "2H", "quadrupole_coupling_size_MHz": 0.175, "highest_NQR_line_MHz": 0.134}, "H11": {"Vzz_1e21_V_per_m2": 2.79, "asymmetry": 0.03, "isotope": "2H", "quadrupole_coupling_size_MHz": 0.193, "highest_NQR_line_MHz": 0.146}, "H12": {"Vzz_1e21_V_per_m2": 2.8, "asymmetry": 0.04, "isotope": "2H", "quadrupole_coupling_size_MHz": 0.193, "highest_NQR_line_MHz": 0.147}, "H13": {"Vzz_1e21_V_per_m2": 2.75, "asymmetry": 0.07, "isotope": "2H", "quadrupole_coupling_size_MHz": 0.19, "highest_NQR_line_MHz": 0.146}, "H14": {"Vzz_1e21_V_per_m2": 2.87, "asymmetry": 0.06, "isotope": "2H", "quadrupole_coupling_size_MHz": 0.199, "highest_NQR_line_MHz": 0.152}, "H15": {"Vzz_1e21_V_per_m2": 3.54, "asymmetry": 0.14, "isotope": "2H", "quadrupole_coupling_size_MHz": 0.245, "highest_NQR_line_MHz": 0.192}, "H16": {"Vzz_1e21_V_per_m2": 2.88, "asymmetry": 0.05, "isotope": "2H", "quadrupole_coupling_size_MHz": 0.199, "highest_NQR_line_MHz": 0.152}, "H17": {"Vzz_1e21_V_per_m2": 2.7, "asymmetry": 0.07, "isotope": "2H", "quadrupole_coupling_size_MHz": 0.187, "highest_NQR_line_MHz": 0.143}, "O1": {"Vzz_1e21_V_per_m2": -16.6, "asymmetry": 0.96, "Vzz_axis": "at 90° to the line to its nearest atom, an H", "isotope": "17O", "quadrupole_coupling_size_MHz": 10.3, "highest_NQR_line_MHz": 2.73}, "O2": {"Vzz_1e21_V_per_m2": -19.4, "asymmetry": 0.34, "Vzz_axis": "at 89° to its shortest bond (to C)", "isotope": "17O", "quadrupole_coupling_size_MHz": 12.0, "highest_NQR_line_MHz": 3.53}, "F": {"Vzz_1e21_V_per_m2": 27.3, "asymmetry": 0.16}}}, "ground_state": {"method": "r²SCAN+rVV10", "program": "dft", "energy_above_hull_meV_per_atom": 185, "magnetic_order": "none"}, "notes_on_the_results": {"notes": ["By Löwdin's projections, O1's p orbital along the axis of Vzz holds 1.91 electrons, and the two across it 1.50 each on average; O2's p orbital along the axis of Vzz holds 1.88 electrons, and the two across it 1.40 each on average. These counts move charge from anions to cations, so they compare only between sites with like neighbours, and to about 0.03 electron. In our tests such counts followed large changes of a gradient, but not always those of about 10%.", "Where the asymmetry is near 1, Vzz's sign and axis say little.", "The remaining notes are on the crystal's structure and ground state.", "Its volume ends 7% smaller than in the measured structure from which it began. The calculation leaves out thermal and zero-point expansion."]}, "run_times": {"this_property": ["r²SCAN+rVV10 single point with electric field gradients (66 atoms, 80 k-points): 25 s on 16 vCPUs (AMD EPYC).", "r²SCAN+rVV10 single point (66 atoms, 80 k-points): 38 s on 16 vCPUs (AMD EPYC).", "Together these used 17 vCPU-minutes."]}}